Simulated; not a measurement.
{"formula": "Ti3PdPt2ZnIn2", "space_group": "Amm2", "property": "magnetic moments under pressure", "method": {"name": "r²SCAN, from cells of slightly less and more volume with the shape and atoms relaxed, at 0 K", "program": "dft", "known_error": "In our tests of r²SCAN on three strongly magnetic metals, the net moment's fall with pressure was within 12% of the measured one in two of them, but three times too small in YFe₂, and in 29 crystals whose d ln m/d ln V was 1 or more, another meta-GGA found no magnetic order in half, and typically differed by a factor of two in the rest."}, "notes": ["The values leave out spin–orbit coupling.", "The remaining notes are on the crystal's structure and ground state.", "r²SCAN can give a metal moments that are too large, or that the real one lacks, and can choose the wrong order."], "structure": {"cell": {"a": 2.988, "b": 13.078, "c": 7.644}, "sites": [["Ti", "2a", 0, 0, 0], ["Ti", "4d", 0, 0.184, 0.405], ["Pd", "2a", 0, 0, 0.5771], ["Pt", "4e", 0.5, 0.166, 0.1052], ["Zn", "2b", 0.5, 0, 0.3048], ["In", "4e", 0.5, 0.1403, 0.7471]], "relaxed_in": "r²SCAN", "starting_structure": "a calculated one from the Open Quantum Materials Database"}, "values": {"log_moment_slope_with_log_volume": -0.27, "hydrostatic_bulk_modulus_GPa": 143}, "ground_state": {"method": "r²SCAN", "program": "dft", "energy_above_hull_meV_per_atom": 31, "magnetic_order": "antiferromagnetic"}, "notes_on_the_results": {"notes": ["With 2% less and more volume (steps of 0.02 in ln V), and the shape and atoms relaxed, in the same magnetic order, the pressure changes by +3.02 and −2.69 GPa, which is a bulk modulus of 143 GPa. Each 1% of volume changes a by 0.58%, b by 0.21% and c by 0.21%.", "The integral of the spin density's size, which is 0.26 μB per atom, changes by +0.37% when squeezed and by −0.69% when stretched, so d ln m/d ln V is −0.27."]}, "run_times": {"this_property": ["r²SCAN relaxation in a fixed cell, 8 runs (18 atoms, 300 k-points, spin-polarised): from 65 s (2 steps) to 2.7 min (4 steps) on 16 vCPUs, summing to 14 min."]}}